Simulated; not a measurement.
{"series": "AlN with 16 Lu on cation sites, in a cell of 48 formula units, as a film", "what_changes": "the strain", "about": "These values are gathered from the members' own records, and the series may have further members that aren't given here. A pair of members is compared in the methods that have both. The methods disagree on it if two put it in opposite orders, each by more than any stated margin, and it's otherwise too close to tell if one is within that margin. Signs are counted likewise. A percentage is null where the mean size is within the margin. Agreement between methods doesn't show that they're right.", "quantities": [{"quantity": "the wurtzite phase's gap, in eV", "methods_and_checks": ["DFT, from structures that the learned potential PET-MAD proposed. Each semilocal functional has its own relaxations, and any other method is a single point on those of r²SCAN+rVV10. A film is a bulk cell, strained from its own composition's stress-free wurtzite phase. The gap counts a defect's level. The nearest checks against measurements follow. The HSE06 gap, against AlScN, AlBN, AlYN and ZnMgO films: 12% off on 13 values (mark 10%); the changes are 39% off; 7 of 8 go the right way. This missed our marks."], "members": [{"member": "-3%", "r²SCAN+rVV10": 3.69, "r²SCAN": 3.71, "PBEsol": 3.15, "LDA": 3.27, "HSE06": 4.45}, {"member": "-2%", "r²SCAN+rVV10": 3.65, "r²SCAN": 3.68, "PBEsol": 3.11, "LDA": 3.25, "HSE06": 4.41}, {"member": "-1%", "r²SCAN+rVV10": 3.61, "r²SCAN": 3.63, "PBEsol": 3.07, "LDA": 3.2, "HSE06": 4.35}, {"member": "0%", "r²SCAN+rVV10": 3.54, "r²SCAN": 3.56, "PBEsol": 3.0, "LDA": 3.1, "HSE06": 4.29}, {"member": "1%", "r²SCAN+rVV10": 3.47, "r²SCAN": 3.49, "PBEsol": 2.94, "LDA": 2.99, "HSE06": 4.22}, {"member": "2%", "r²SCAN+rVV10": 3.32, "r²SCAN": 3.36, "PBEsol": 2.76, "LDA": 2.78, "HSE06": 4.07}, {"member": "3%", "r²SCAN+rVV10": 3.12, "r²SCAN": 3.16, "PBEsol": 2.56, "LDA": 2.55, "HSE06": 3.87}], "agreement": {"margin": 0.03, "all methods": {"on_each_member's_sign": {"agree": 7, "disagree": 0}, "on_each_pair's_order": {"agree": 20, "disagree": 0, "too_close_to_tell": 1}}, "r²SCAN against r²SCAN+rVV10": {"on_each_member's_sign": {"agree": 7, "disagree": 0}, "on_each_pair's_order": {"agree": 20, "disagree": 0, "too_close_to_tell": 1}, "mean_difference": 0.0271, "mean_absolute_difference_as_percent_of_the_mean_size": 0.8, "mean_absolute_difference_in_changes_between_members_as_percent_of_their_mean_size": 4.4}, "PBEsol against r²SCAN+rVV10": {"on_each_member's_sign": {"agree": 7, "disagree": 0}, "on_each_pair's_order": {"agree": 21, "disagree": 0}, "mean_difference": -0.544, "mean_absolute_difference_as_percent_of_the_mean_size": 15.6, "mean_absolute_difference_in_changes_between_members_as_percent_of_their_mean_size": 5.2}, "LDA against r²SCAN+rVV10": {"on_each_member's_sign": {"agree": 7, "disagree": 0}, "on_each_pair's_order": {"agree": 20, "disagree": 0, "too_close_to_tell": 1}, "mean_difference": -0.466, "mean_absolute_difference_as_percent_of_the_mean_size": 13.4, "mean_absolute_difference_in_changes_between_members_as_percent_of_their_mean_size": 33.1}, "HSE06 against r²SCAN+rVV10": {"on_each_member's_sign": {"agree": 7, "disagree": 0}, "on_each_pair's_order": {"agree": 21, "disagree": 0}, "mean_difference": 0.751, "mean_absolute_difference_as_percent_of_the_mean_size": 21.6, "mean_absolute_difference_in_changes_between_members_as_percent_of_their_mean_size": 3.2}}}, {"quantity": "the barrier to uniform reversal by the layered hexagonal structure, in meV per formula unit", "methods_and_checks": ["DFT, from structures that the learned potential PET-MAD proposed. Each semilocal functional has its own relaxations, and any other method is a single point on those of r²SCAN+rVV10. A film is a bulk cell, strained from its own composition's stress-free wurtzite phase. A barrier is its top over the starting state, so it leaves out the larger climb from any lower structure on the way. Barriers have no measured values. The nearest checks against measurements follow, for r²SCAN+rVV10. The steepest slope of a uniform reversal's energy against its polarisation, in stress-free cells, against alloy films' coercive fields: 4.0 times as large on 9 values (mark 50%). This missed our marks. In clamped AlScN it's 6 times. Films switch by nuclei and moving walls. That slope's relative changes, against those of coercive fields: the changes are 39% off; 12 of 14 go the right way. This met our marks."], "members": [{"member": "-3%", "r²SCAN+rVV10": 531.3, "r²SCAN": 526.3, "PBEsol": 495.1, "LDA": 508.1, "HSE06": 532.1}, {"member": "-2%", "r²SCAN+rVV10": 457.9, "r²SCAN": 458.6, "PBEsol": 420.7, "LDA": 431.8, "HSE06": 466.8}, {"member": "-1%", "r²SCAN+rVV10": 384.9, "r²SCAN": 389.3, "PBEsol": 346.7, "LDA": 353.4, "HSE06": 397.7}, {"member": "0%", "r²SCAN+rVV10": 317.4, "r²SCAN": 324.0, "PBEsol": 279.7, "LDA": 283.0, "HSE06": 332.1}, {"member": "1%", "r²SCAN+rVV10": 256.8, "r²SCAN": 264.8, "PBEsol": 220.2, "LDA": 220.9, "HSE06": 272.5}, {"member": "2%", "r²SCAN+rVV10": 202.7, "r²SCAN": 211.6, "PBEsol": 167.8, "LDA": 166.5, "HSE06": 219.1}, {"member": "3%", "r²SCAN+rVV10": 154.6, "r²SCAN": 163.9, "PBEsol": 121.9, "LDA": 119.1, "HSE06": 171.3}], "agreement": {"margin": 2.0, "all methods": {"on_each_member's_sign": {"agree": 7, "disagree": 0}, "on_each_pair's_order": {"agree": 21, "disagree": 0}}, "r²SCAN against r²SCAN+rVV10": {"on_each_member's_sign": {"agree": 7, "disagree": 0}, "on_each_pair's_order": {"agree": 21, "disagree": 0}, "mean_difference": 4.7, "mean_absolute_difference_as_percent_of_the_mean_size": 1.9, "mean_absolute_difference_in_changes_between_members_as_percent_of_their_mean_size": 3.6}, "PBEsol against r²SCAN+rVV10": {"on_each_member's_sign": {"agree": 7, "disagree": 0}, "on_each_pair's_order": {"agree": 21, "disagree": 0}, "mean_difference": -36.2, "mean_absolute_difference_as_percent_of_the_mean_size": 11.0, "mean_absolute_difference_in_changes_between_members_as_percent_of_their_mean_size": 1.3}, "LDA against r²SCAN+rVV10": {"on_each_member's_sign": {"agree": 7, "disagree": 0}, "on_each_pair's_order": {"agree": 21, "disagree": 0}, "mean_difference": -31.8, "mean_absolute_difference_as_percent_of_the_mean_size": 9.7, "mean_absolute_difference_in_changes_between_members_as_percent_of_their_mean_size": 3.5}, "HSE06 against r²SCAN+rVV10": {"on_each_member's_sign": {"agree": 7, "disagree": 0}, "on_each_pair's_order": {"agree": 21, "disagree": 0}, "mean_difference": 12.3, "mean_absolute_difference_as_percent_of_the_mean_size": 3.7, "mean_absolute_difference_in_changes_between_members_as_percent_of_their_mean_size": 3.7}}}, {"quantity": "the barrier on the lowest free path found, in meV per formula unit", "methods_and_checks": ["DFT, from structures that the learned potential PET-MAD proposed. Each semilocal functional has its own relaxations, and any other method is a single point on those of r²SCAN+rVV10. A film is a bulk cell, strained from its own composition's stress-free wurtzite phase. A barrier is its top over the starting state, so it leaves out the larger climb from any lower structure on the way. On a free path the rows of atoms needn't reverse in step, so its barrier depends on the cell's size. The main method is r²SCAN+rVV10. The other methods have only the saddle that is highest in the main one. Barriers have no measured values. The nearest checks against measurements follow, for r²SCAN+rVV10. The steepest slope of a uniform reversal's energy against its polarisation, in stress-free cells, against alloy films' coercive fields: 4.0 times as large on 9 values (mark 50%). This missed our marks. In clamped AlScN it's 6 times. Films switch by nuclei and moving walls. That slope's relative changes, against those of coercive fields: the changes are 39% off; 12 of 14 go the right way. This met our marks."], "members": [{"member": "-3%", "r²SCAN+rVV10": 49.7, "r²SCAN": 42.9, "PBEsol": 50.6, "LDA": 56.2, "HSE06": 35.0}, {"member": "-2%", "r²SCAN+rVV10": 51.8, "r²SCAN": 45.7, "PBEsol": 51.9, "LDA": 56.5, "HSE06": 39.1}, {"member": "-1%", "r²SCAN+rVV10": 53.4, "r²SCAN": 49.3, "PBEsol": 52.8, "LDA": 56.6, "HSE06": 43.0}, {"member": "0%", "r²SCAN+rVV10": 49.2, "r²SCAN": 44.8, "PBEsol": 49.7, "LDA": 53.2, "HSE06": 39.6}, {"member": "1%", "r²SCAN+rVV10": 47.0, "r²SCAN": 43.2, "PBEsol": 47.2, "LDA": 50.3, "HSE06": 38.9}, {"member": "2%", "r²SCAN+rVV10": 47.7, "r²SCAN": 44.7, "PBEsol": 46.5, "LDA": 49.3, "HSE06": 41.4}, {"member": "3%", "r²SCAN+rVV10": 43.1, "r²SCAN": 40.4, "PBEsol": 41.5, "LDA": 43.9, "HSE06": 37.5}], "agreement": {"margin": 2.0, "all methods": {"on_each_member's_sign": {"agree": 7, "disagree": 0}, "on_each_pair's_order": {"agree": 5, "disagree": 5, "too_close_to_tell": 11}}, "r²SCAN against r²SCAN+rVV10": {"on_each_member's_sign": {"agree": 7, "disagree": 0}, "on_each_pair's_order": {"agree": 12, "disagree": 0, "too_close_to_tell": 9}, "mean_difference": -4.41, "mean_absolute_difference_as_percent_of_the_mean_size": 9.0, "mean_absolute_difference_in_changes_between_members_as_percent_of_their_mean_size": 44.9}, "PBEsol against r²SCAN+rVV10": {"on_each_member's_sign": {"agree": 7, "disagree": 0}, "on_each_pair's_order": {"agree": 15, "disagree": 0, "too_close_to_tell": 6}, "mean_difference": -0.243, "mean_absolute_difference_as_percent_of_the_mean_size": 1.5, "mean_absolute_difference_in_changes_between_members_as_percent_of_their_mean_size": 27.5}, "LDA against r²SCAN+rVV10": {"on_each_member's_sign": {"agree": 7, "disagree": 0}, "on_each_pair's_order": {"agree": 14, "disagree": 0, "too_close_to_tell": 7}, "mean_difference": 3.44, "mean_absolute_difference_as_percent_of_the_mean_size": 7.0, "mean_absolute_difference_in_changes_between_members_as_percent_of_their_mean_size": 56.7}, "HSE06 against r²SCAN+rVV10": {"on_each_member's_sign": {"agree": 7, "disagree": 0}, "on_each_pair's_order": {"agree": 7, "disagree": 3, "too_close_to_tell": 11}, "mean_difference": -9.63, "mean_absolute_difference_as_percent_of_the_mean_size": 19.7, "mean_absolute_difference_in_changes_between_members_as_percent_of_their_mean_size": 99.8}}}, {"quantity": "the polarisation that reverses by the layered hexagonal structure, in μC/cm²", "methods_and_checks": ["DFT, from structures that the learned potential PET-MAD proposed. Each semilocal functional has its own relaxations, and any other method is a single point on those of r²SCAN+rVV10. A film is a bulk cell, strained from its own composition's stress-free wurtzite phase. The nearest checks against measurements follow, for r²SCAN+rVV10. The polarisation, against the remanent one of AlScN, AlBN, AlYN, AlGdN, GaScN and ZnMgO films: 7% off on 15 values (mark 10%); the changes are 37% off; 6 of 6 go the right way. This met our marks."], "members": [{"member": "-3%", "r²SCAN+rVV10": 126.2, "r²SCAN": 125.9, "PBEsol": 125.4, "LDA": 127.5}, {"member": "-2%", "r²SCAN+rVV10": 120.8, "r²SCAN": 120.6, "PBEsol": 120.0, "LDA": 121.8}, {"member": "-1%", "r²SCAN+rVV10": 115.1, "r²SCAN": 115.1, "PBEsol": 114.2, "LDA": 115.8}, {"member": "0%", "r²SCAN+rVV10": 109.2, "r²SCAN": 109.4, "PBEsol": 108.0, "LDA": 109.4}, {"member": "1%", "r²SCAN+rVV10": 103.0, "r²SCAN": 103.4, "PBEsol": 101.5, "LDA": 102.6}, {"member": "2%", "r²SCAN+rVV10": 96.6, "r²SCAN": 97.2, "PBEsol": 94.6, "LDA": 95.4}, {"member": "3%", "r²SCAN+rVV10": 90.0, "r²SCAN": 90.8, "PBEsol": 87.4, "LDA": 87.8}], "agreement": {"margin": 0.3, "all methods": {"on_each_member's_sign": {"agree": 7, "disagree": 0}, "on_each_pair's_order": {"agree": 21, "disagree": 0}}, "r²SCAN against r²SCAN+rVV10": {"on_each_member's_sign": {"agree": 7, "disagree": 0}, "on_each_pair's_order": {"agree": 21, "disagree": 0}, "mean_difference": 0.214, "mean_absolute_difference_as_percent_of_the_mean_size": 0.3, "mean_absolute_difference_in_changes_between_members_as_percent_of_their_mean_size": 3.1}, "PBEsol against r²SCAN+rVV10": {"on_each_member's_sign": {"agree": 7, "disagree": 0}, "on_each_pair's_order": {"agree": 21, "disagree": 0}, "mean_difference": -1.4, "mean_absolute_difference_as_percent_of_the_mean_size": 1.3, "mean_absolute_difference_in_changes_between_members_as_percent_of_their_mean_size": 5.0}, "LDA against r²SCAN+rVV10": {"on_each_member's_sign": {"agree": 7, "disagree": 0}, "on_each_pair's_order": {"agree": 21, "disagree": 0}, "mean_difference": -0.0857, "mean_absolute_difference_as_percent_of_the_mean_size": 0.9, "mean_absolute_difference_in_changes_between_members_as_percent_of_their_mean_size": 9.5}}}]}